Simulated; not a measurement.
{"formula": "Pd7Pt3Cu2", "space_group": "P2/m", "property": "electric field gradients and quadrupole couplings", "method": {"name": "r²SCAN", "program": "dft", "known_error": "In our tests on 74 crystals, none a known magnet or with a U, 83 quadrupole couplings lay typically 10% from the measured ones, but small ones can be far off, and in four salts with nearly degenerate d orbitals Fe's Mössbauer splittings were mostly 1.6 to 3 times too large."}, "notes": ["Spin–orbit coupling is left out, which can move the gradients at and beside Pt. In our tests it moved some heavy elements' by next to nothing, and Bi's in Bi₂Se₃ by over half.", "The gradients are those of the magnetic state, whose order, uneven filling of the orbitals or slight distortion can give a site a gradient or an asymmetry that the structure's symmetry forbids."], "caution": "Some of these results are doubtful; see the notes after them.", "structure": {"cell": {"a": 4.947, "b": 2.69, "c": 13.333, "beta": 95.91}, "sites": [["Pd", "1a", 0, 0, 0], ["Pd", "2m", 0.2729, 0, 0.8293], ["Pd", "2n", 0.2272, 0.5, 0.1719], ["Pd", "2n", 0.2502, 0.5, 0.5008], ["Pt", "1e", 0.5, 0.5, 0], ["Pt", "2m", 0.4614, 0, 0.3393], ["Cu", "2n", 0.0438, 0.5, 0.6718]], "relaxed_in": "r²SCAN", "starting_structure": "a calculated one from the Alexandria database"}, "values": {"sites": null}, "ground_state": {"method": "r²SCAN", "program": "dft", "energy_above_hull_meV_per_atom": 94, "magnetic_order": "ferromagnetic", "kind_of_order_is_decided_in_this_method": false}, "notes_on_the_results": {"notes": ["The gradients are for atoms at rest. Vzz is the tensor's principal value of largest size, in 10²¹ V/m², and η its asymmetry. A site's number counts its element's sites in the structure's order. None is given as a value, since a gradient at Pt didn't settle.", "The gradient at Pt1 didn't settle, since its Vzz of about +2.21 changes by 0.71 on a coarser mesh of k-points.", "The gradient at Pt2 didn't settle, since its Vzz of about −2.57 changes by 0.69 on a coarser mesh of k-points.", "Vzz at other sites: Pd1 −1.01, Pd2 −2.25, Pd3 +1.40 (with η = 0.86, so of unsure sign), Pd4 +3.77 (with η = 0.85, so of unsure sign), Cu +0.63. Vzz at Pd1 is unsure, since it changes much with the k-points.", "At another element's site that isn't called unsure, a coarser mesh of k-points may change the gradient by up to a quarter, or by 0.04 × 10²¹ V/m² where it is small.", "The remaining notes are on the crystal's structure and ground state.", "The magnetic order is undecided, since the lowest states are too close to rank with confidence. DFT often gives a metal weak moments that the real one lacks, so this one's may not be real.", "Spin–orbit coupling takes the ground state's largest spin moment from 0.25 to 0.04 μB."]}, "run_times": {"this_property": ["r²SCAN single point with electric field gradients, 2 runs (12 atoms, spin-polarised, 800 eV cutoff): 3.1 min (480 k-points) and 6.2 min (1,056 k-points) on 16 vCPUs (Intel Xeon)."]}}